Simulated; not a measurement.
{"layers_of": "H", "formula": "H", "series": "Only the coverage changes.", "face": "RhAl(110)", "about": "Part of a network of reactions for the thermal atomic layer deposition of RhAl on itself. The slab was cut from the crystal at rev-vdW-DF2's lattice (a = 2.990 Å), and is 6.4 Å thick, with its lowest 50% of atoms held and Al and Rh outermost. In rev-vdW-DF2 it had the lowest surface energy of 8 endings of 5 low-index faces that aren't polar, each in its smallest cell, at chemical potentials midway between those of the film's equilibria with its two neighbouring solids. In rev-vdW-DF2's tests of this slab with Cl, CO and an adatom, a finer k-mesh than the energies' moved an energy of adsorption by up to 0.04 eV (2.3%), a wider cell (where the site was the same) by 0.009 eV (0.5%), and more held layers by 0.06 eV (3.7%), where the percentages are of those energies' mean size.", "method": "Plane-wave PAW DFT in our DFT code. rev-vdW-DF2 made the structures and vibrations, from starts that learned potentials proposed, and r²SCAN+rVV10, optB88-vdW and RPBE are single points on those structures. optB88-vdW is close kin to rev-vdW-DF2, so their agreement shows little. RPBE has no dispersion, so it binds large fragments too weakly, to the slab and to each other. A star marks what is adsorbed. Energies are electronic, with no zero-point energy unless they say so. PET-MAD ran with D3 dispersion. The slab is Al32Rh32, with its lowest 32 atoms held, in a cell of 1.01 nm² by 22.5 Å, with a dipole correction. Its k-mesh is 2×2 shifted for structures and 3×3 for energies, which are extrapolated from a Gaussian smearing of 0.2 eV. Each energy had a search for lower electronic states. rev-vdW-DF2's also tested for a magnet, and the other methods have spin only where it found one. Each layer is the lowest that was found with every copy whole and touching the slab, and with no atom of the slab over about 1.8 Å from its site. It has to repeat with the cell, so an order that doesn't fit is missed. Copies may not come within bonding distance, of about 1.25 single bonds, except by metal, Si or B atoms, or as bare P. Nothing here tests a layer against breaking up, or against a compound of the film.", "known_errors": ["Against 9 binding energies of H, O and small molecules on Ru, Rh and Ir, derived from measurements, the mean absolute error was 0.33 eV (29% of the mean size) in rev-vdW-DF2, 0.49 (43%) in r²SCAN+rVV10, 0.33 (29%) in optB88-vdW and 0.29 (25%) in RPBE. In rev-vdW-DF2, all of them were too strong. RPBE's error is mostly that of NH₃ and two alkanes, which it binds too weakly or not at all. In rev-vdW-DF2, 7 differences between them of over 0.2 eV (0.61 on average) were 25% off, and 100% had the right sign. So rev-vdW-DF2 missed our pass mark (0.2 eV and 25%, with differences under 50% off and 85% right in sign). Trends between faces are barely tested. No measured case had a halogen, a precursor or a large ligand, or was on Mo or a compound.", "Against the 7 densest layers seen in vacuum on Ru and Rh, the mean absolute error was 0.10 of a layer (17% of the mean size) in rev-vdW-DF2, 0.14 (23%) in r²SCAN+rVV10, 0.10 (17%) in optB88-vdW and 0.08 (14%) in RPBE. Ours end where one more molecule binds by under 30 kT, partly at assumed temperatures, and Cl's and Br's were 56% and 31% too dense in rev-vdW-DF2, though slow sticking may limit the measured ones. Against 2 measured falls of binding with coverage on Ru, the mean absolute error was 0.18 eV (41% of the mean size) in rev-vdW-DF2, 0.15 (34%) in r²SCAN+rVV10, 0.18 (40%) in optB88-vdW and 0.07 (16%) in RPBE. So rev-vdW-DF2 met our pass mark (20% in the layers, and 0.2 eV and 50% in the falls). No measured case was of a large ligand, or on Mo or a compound.", "For 42 random fragments and faces, a search twice as long from another seed differed by 0.010 eV a copy on average over 216 counts (4% of their mean change with coverage), and 0.24 at worst, where no atom of the slab had moved by over 0.8 Å. Where one had, it was 0.037 eV a copy on average over 69 counts (11% of their mean change with coverage), and 0.23 at worst.", "In 54 random cases with no spin in the narrower cells, VASP's r²SCAN+rVV10 gave the changes in a copy's mean energy with coverage within 0.011 eV of this program's on average (2.4% of their mean size), and 0.05 eV at worst."], "search": "At each count the learned potential PET-MAD began 64 to 80 relaxations, of ordered and random arrangements and of changes to the lowest. Another learned potential also ranked the lowest, with short anneals. DFT relaxed up to 4 of each count, and a lower one may exist.", "reaction": "½ H2(g) → H*", "how_to_read": "A further copy's energy is the mean for those added since the row before. Structures have z from the clean slab's highest atom. Only the last listed copy vibrates, with everything else still, and it needn't be a typical one.", "clean_face_in_rev-vdW-DF2": {"sides_Å": [[10.36, 0.0], [-3.45, 9.76]], "repeats_of_its_smallest_cell": 8, "work_function_eV": 5.05, "highest_atoms_Å": "Al 6.90 6.10 -2.19; Al 1.73 6.10 -2.19; Al 5.18 3.66 -2.19; Al 8.63 1.22 -2.19; Al 0.00 3.66 -2.19; Al 3.45 1.22 -2.19; Al 3.45 8.54 -2.19; Al -1.73 8.54 -2.19; Rh 4.32 6.10 -2.25; Rh -0.86 6.10 -2.25; Rh 2.59 3.66 -2.25; Rh 6.04 1.22 -2.25; Rh 7.77 3.66 -2.25; Rh 0.86 1.22 -2.25; Rh 0.86 8.54 -2.25; Rh 6.04 8.54 -2.25; Al 5.18 7.32 0.00; Al 0.00 7.32 0.00; Al 3.45 4.88 0.00; Al 6.91 2.44 0.00; Al -1.72 4.88 0.00; Al 1.73 2.44 0.00; Al 5.18 0.00 0.00; Al 0.00 0.00 0.00; Rh 6.04 4.88 -0.18; Rh 0.87 4.88 -0.19; Rh 4.32 2.44 -0.19; Rh 7.77 0.00 -0.19; Rh -0.86 2.44 -0.18; Rh 2.59 0.00 -0.19; Rh 2.59 7.32 -0.19; Rh -2.59 7.32 -0.19"}, "layers": [{"copies": 1, "per_nm²": 1.0, "each_further_copy_eV": {"rev-vdW-DF2": -0.49, "r²SCAN+rVV10": -0.6, "optB88-vdW": -0.43, "RPBE": -0.37, "range": "0.23 eV, 49% of their mean size (0.17 eV without RPBE)", "signs": "agree"}, "in_rev-vdW-DF2": {"copies_by_their_bonds": {"H to 1 Al and 2 Rh": 1}, "bonds_to_the_slab_Å": {"H–Al": "2.00", "H–Rh": "1.85"}, "mean_bader_charge_e": -0.34, "work_function_eV": 5.06, "largest_move_of_a_slab_atom_Å": 0.07, "the_last_copy's_wavenumbers_cm-1": "526 807 1060", "structure_Å": "H 6.57 6.34 0.93"}}, {"copies": 4, "per_nm²": 4.0, "each_further_copy_eV": {"rev-vdW-DF2": -0.44, "r²SCAN+rVV10": -0.55, "optB88-vdW": -0.37, "RPBE": -0.31, "range": "0.24 eV, 57% of their mean size (0.18 eV without RPBE)", "signs": "agree"}, "mean_of_all_copies_eV": {"rev-vdW-DF2": -0.45, "r²SCAN+rVV10": -0.56, "optB88-vdW": -0.39, "RPBE": -0.32}, "in_rev-vdW-DF2": {"copies_by_their_bonds": {"H to 1 Al and 2 Rh": 4}, "bonds_to_the_slab_Å": {"H–Al": "1.99", "H–Rh": "1.85 to 1.88"}, "to_the_nearest_other_copy_Å": "4.45", "mean_bader_charge_e": -0.35, "work_function_eV": 5.1, "largest_move_of_a_slab_atom_Å": 0.08, "the_last_copy's_wavenumbers_cm-1": "554 722 1060", "structure_Å": "H 3.81 0.95 0.95; H 8.99 0.95 0.95; H 1.37 6.38 0.95; H 6.54 6.38 0.95"}}, {"copies": 6, "per_nm²": 5.9, "each_further_copy_eV": {"rev-vdW-DF2": -0.42, "r²SCAN+rVV10": -0.55, "optB88-vdW": -0.36, "RPBE": -0.32, "range": "0.23 eV, 56% of their mean size (0.19 eV without RPBE)", "signs": "agree"}, "mean_of_all_copies_eV": {"rev-vdW-DF2": -0.44, "r²SCAN+rVV10": -0.56, "optB88-vdW": -0.38, "RPBE": -0.32}, "in_rev-vdW-DF2": {"copies_by_their_bonds": {"H to 1 Al and 2 Rh": 6}, "bonds_to_the_slab_Å": {"H–Al": "1.97 to 2.00", "H–Rh": "1.86 to 1.89"}, "to_the_nearest_other_copy_Å": "3.09 to 3.10", "mean_bader_charge_e": -0.34, "work_function_eV": 5.0, "largest_move_of_a_slab_atom_Å": 0.1, "the_last_copy's_wavenumbers_cm-1": "525 797 1068", "structure_Å": "H 6.55 6.36 0.96; H 1.37 6.35 0.97; H 8.28 1.48 0.96; H 3.09 1.47 0.97; H -1.40 8.31 0.94; H 0.33 3.43 0.94"}}, {"copies": 8, "per_nm²": 7.9, "each_further_copy_eV": {"rev-vdW-DF2": -0.36, "r²SCAN+rVV10": -0.49, "optB88-vdW": -0.29, "RPBE": -0.25, "range": "0.24 eV, 69% of their mean size (0.20 eV without RPBE)", "signs": "agree"}, "mean_of_all_copies_eV": {"rev-vdW-DF2": -0.42, "r²SCAN+rVV10": -0.54, "optB88-vdW": -0.36, "RPBE": -0.3}, "in_rev-vdW-DF2": {"copies_by_their_bonds": {"H to 1 Al and 2 Rh": 8}, "bonds_to_the_slab_Å": {"H–Al": "1.96", "H–Rh": "1.88"}, "to_the_nearest_other_copy_Å": "3.12", "mean_bader_charge_e": -0.35, "work_function_eV": 4.93, "largest_move_of_a_slab_atom_Å": 0.09, "the_last_copy's_wavenumbers_cm-1": "573 705 1050", "structure_Å": "H -0.36 3.92 0.95; H 4.82 3.92 0.95; H -2.08 8.80 0.95; H 2.09 5.85 0.95; H 8.99 0.97 0.95; H 7.26 5.85 0.95; H 3.81 0.97 0.95; H 3.09 8.80 0.95"}}, {"copies": 12, "per_nm²": 11.9, "each_further_copy_eV": {"rev-vdW-DF2": -0.1, "r²SCAN+rVV10": -0.2, "optB88-vdW": -0.08, "RPBE": 0.05, "range": "0.25 eV, 233% of their mean size (0.12 eV without RPBE)", "signs": "differ, but only by RPBE's"}, "mean_of_all_copies_eV": {"rev-vdW-DF2": -0.31, "r²SCAN+rVV10": -0.43, "optB88-vdW": -0.26, "RPBE": -0.19}, "in_rev-vdW-DF2": {"copies_by_their_bonds": {"H to 1 Rh": 8, "H to 1 Al and 1 Rh": 4}, "bonds_to_the_slab_Å": {"H–Al": "1.99 to 2.00", "H–Rh": "1.64 to 1.67"}, "to_the_nearest_other_copy_Å": "2.08 to 2.47", "mean_bader_charge_e": -0.31, "work_function_eV": 4.74, "largest_move_of_a_slab_atom_Å": 0.13, "the_last_copy_is_bonded": "H to 1 Rh", "the_last_copy's_wavenumbers_cm-1": "431 649 1756", "structure_Å": "H 1.86 4.49 1.14; H -0.11 8.96 1.15; H -1.96 6.43 1.13; H 0.16 2.10 1.15; H 6.38 3.97 1.19; H 8.73 -0.18 1.19; H 1.56 0.33 1.15; H 0.23 5.78 1.13; H 3.35 2.62 1.19; H 2.25 8.23 1.19; H 6.77 7.72 1.14; H 8.74 3.24 1.15"}}, {"copies": 14, "per_nm²": 13.8, "each_further_copy_eV": {"rev-vdW-DF2": -0.12, "r²SCAN+rVV10": -0.25, "optB88-vdW": -0.06, "RPBE": 0.02, "range": "0.27 eV, 240% of their mean size (0.19 eV without RPBE)", "signs": "too near zero to tell"}, "mean_of_all_copies_eV": {"rev-vdW-DF2": -0.29, "r²SCAN+rVV10": -0.4, "optB88-vdW": -0.24, "RPBE": -0.16}, "in_rev-vdW-DF2": {"copies_by_their_bonds": {"H to 1 Rh": 12, "H to 1 Al and 1 Rh": 2}, "bonds_to_the_slab_Å": {"H–Al": "2.00 to 2.01", "H–Rh": "1.63 to 1.66"}, "to_the_nearest_other_copy_Å": "2.06 to 2.39", "mean_bader_charge_e": -0.31, "work_function_eV": 4.54, "largest_move_of_a_slab_atom_Å": 0.12, "the_last_copy_is_bonded": "H to 1 Rh", "the_last_copy's_wavenumbers_cm-1": "467 508 1659", "structure_Å": "H 0.16 2.08 1.14; H 1.93 8.15 1.14; H 8.80 3.27 1.15; H 5.00 5.22 1.12; H 1.57 0.36 1.14; H -1.92 6.49 1.14; H 6.70 4.05 1.14; H -0.17 8.94 1.15; H 1.88 4.47 1.13; H 3.38 2.60 1.19; H 0.19 5.72 1.14; H 6.75 7.74 1.13; H 3.63 6.99 1.12; H 8.70 -0.16 1.19"}}, {"copies": 16, "per_nm²": 15.8, "each_further_copy_eV": {"rev-vdW-DF2": -0.05, "r²SCAN+rVV10": -0.16, "optB88-vdW": 0.01, "RPBE": 0.08, "range": "0.24 eV, of values near zero (0.17 eV without RPBE)", "signs": "differ, but only by RPBE's"}, "mean_of_all_copies_eV": {"rev-vdW-DF2": -0.26, "r²SCAN+rVV10": -0.37, "optB88-vdW": -0.2, "RPBE": -0.13}, "in_rev-vdW-DF2": {"copies_by_their_bonds": {"H to 1 Al and 1 Rh": 12, "H to 1 Rh": 4}, "bonds_to_the_slab_Å": {"H–Al": "2.03", "H–Rh": "1.64"}, "to_the_nearest_other_copy_Å": "2.09", "mean_bader_charge_e": -0.31, "work_function_eV": 4.32, "largest_move_of_a_slab_atom_Å": 0.12, "the_last_copy_is_bonded": "H to 1 Al and 1 Rh", "the_last_copy's_wavenumbers_cm-1": "469 698 1740", "structure_Å": "H -1.57 6.95 1.13; H 5.33 2.07 1.13; H 5.35 5.72 1.13; H 1.90 0.84 1.13; H -0.15 5.25 1.13; H 3.30 10.13 1.13; H 1.55 4.05 1.13; H 8.46 -0.84 1.13; H 0.15 9.39 1.13; H 7.06 4.51 1.13; H 3.28 6.49 1.13; H -0.17 1.61 1.13; H 8.48 2.81 1.13; H 1.57 7.69 1.13; H 7.08 8.16 1.13; H 3.63 3.28 1.13"}}, {"copies": 18, "per_nm²": 17.8, "each_further_copy_eV": {"rev-vdW-DF2": 0.52, "r²SCAN+rVV10": 0.52, "optB88-vdW": 0.55, "RPBE": 0.64, "range": "0.12 eV, 22% of their mean size (0.03 eV without RPBE)", "signs": "agree"}, "mean_of_all_copies_eV": {"rev-vdW-DF2": -0.17, "r²SCAN+rVV10": -0.27, "optB88-vdW": -0.12, "RPBE": -0.04}, "in_rev-vdW-DF2": {"copies_by_their_bonds": {"H to 1 Rh": 14, "H to 1 Al and 1 Rh": 2, "H to 1 Al": 1, "H to 2 Rh": 1}, "bonds_to_the_slab_Å": {"H–Al": "1.61 to 1.98", "H–Rh": "1.62 to 1.78"}, "to_the_nearest_other_copy_Å": "2.02 to 2.24", "mean_bader_charge_e": -0.3, "work_function_eV": 4.52, "largest_move_of_a_slab_atom_Å": 0.44, "the_last_copy_is_bonded": "H to 1 Rh", "the_last_copy's_wavenumbers_cm-1": "397 659 1763", "structure_Å": "H 3.28 6.66 1.14; H 0.03 9.28 1.10; H -0.02 5.41 1.12; H 6.88 0.58 1.13; H -1.46 7.11 1.18; H 1.73 4.33 1.13; H 5.23 7.29 2.04; H 5.06 1.74 1.10; H 5.18 9.34 1.14; H 1.79 0.66 1.10; H 5.01 5.19 1.16; H 7.13 8.19 1.16; H 3.42 2.97 1.10; H 7.14 5.94 0.75; H 8.70 3.11 1.12; H 6.62 3.89 1.18; H -0.04 1.81 1.13; H 5.21 -1.78 1.13"}}, {"copies": 22, "per_nm²": 21.8, "each_further_copy_eV": {"rev-vdW-DF2": 0.56, "r²SCAN+rVV10": 0.55, "optB88-vdW": 0.57, "RPBE": 0.7, "range": "0.15 eV, 25% of their mean size (0.02 eV without RPBE)", "signs": "agree"}, "mean_of_all_copies_eV": {"rev-vdW-DF2": -0.04, "r²SCAN+rVV10": -0.12, "optB88-vdW": 0.0, "RPBE": 0.09}, "in_rev-vdW-DF2": {"copies_by_their_bonds": {"H to 1 Al and 1 Rh": 10, "H to 1 Rh": 6, "H to 1 Al": 3, "H to 2 Rh": 3}, "bonds_to_the_slab_Å": {"H–Al": "1.60 to 2.01", "H–Rh": "1.62 to 1.75"}, "to_the_nearest_other_copy_Å": "1.99 to 2.23", "mean_bader_charge_e": -0.31, "work_function_eV": 4.94, "largest_move_of_a_slab_atom_Å": 0.53, "the_last_copy_is_bonded": "H to 1 Al and 1 Rh", "the_last_copy's_wavenumbers_cm-1": "628 699 1786", "structure_Å": "H 1.99 0.90 1.14; H 0.02 7.31 1.88; H 6.90 9.77 1.88; H -0.05 5.27 1.12; H 4.98 9.03 1.12; H 1.92 8.05 1.12; H 0.06 2.06 1.12; H 8.55 1.28 0.61; H 1.96 5.94 0.71; H 6.85 4.43 1.12; H 5.02 1.83 1.12; H 5.09 5.35 1.06; H 3.56 3.18 1.06; H 8.83 3.31 1.13; H 6.72 0.34 1.13; H 3.65 7.01 1.16; H 1.51 3.98 1.16; H 6.93 2.43 2.11; H 6.72 7.59 1.14; H -1.73 8.54 0.65; H -1.97 6.43 1.13; H 0.18 9.47 1.13"}}, {"copies": 24, "per_nm²": 23.7, "each_further_copy_eV": {"rev-vdW-DF2": 0.59, "r²SCAN+rVV10": 0.57, "optB88-vdW": 0.63, "RPBE": 0.75, "range": "0.18 eV, 28% of their mean size (0.06 eV without RPBE)", "signs": "agree"}, "mean_of_all_copies_eV": {"rev-vdW-DF2": 0.01, "r²SCAN+rVV10": -0.07, "optB88-vdW": 0.06, "RPBE": 0.15}, "in_rev-vdW-DF2": {"copies_by_their_bonds": {"H to 1 Rh": 16, "H to 1 Al": 4, "H to 2 Rh": 4}, "bonds_to_the_slab_Å": {"H–Al": "1.60", "H–Rh": "1.62 to 1.73"}, "to_the_nearest_other_copy_Å": "2.00 to 2.24", "mean_bader_charge_e": -0.31, "work_function_eV": 5.14, "largest_move_of_a_slab_atom_Å": 0.29, "the_last_copy_is_bonded": "H to 2 Rh", "the_last_copy's_wavenumbers_cm-1": "756 1063 1410", "structure_Å": "H 1.94 0.81 1.11; H 0.00 7.32 1.89; H -3.45 9.77 1.89; H -0.12 5.23 1.11; H 4.97 8.96 1.11; H 1.94 8.13 1.11; H 0.12 2.09 1.11; H 8.63 1.22 0.61; H 1.73 6.10 0.61; H 7.02 4.53 1.11; H 4.97 1.63 1.11; H 5.39 5.69 1.11; H 3.34 2.79 1.11; H 8.84 3.25 1.11; H 6.79 0.35 1.11; H 3.57 6.98 1.11; H 1.52 4.07 1.11; H 6.91 2.44 1.89; H 6.79 7.67 1.11; H -1.73 8.54 0.61; H -1.93 6.52 1.11; H 0.12 9.42 1.11; H 3.45 4.88 1.89; H 5.18 3.66 0.61"}}], "denser_layers": "The search stopped at our limit of 24 copies a nm². The last rows may lie past any real saturation.", "whether_the_methods_agree_on_further_copies": {"margin_eV": 0.05, "on_each_member's_sign": {"agree": 7, "disagree": 1, "too_close_to_tell": 2}, "on_each_pair's_order": {"agree": 39, "disagree": 0, "too_close_to_tell": 6}}, "run_times": ["a search for a fragment's layers with the learned potential PET-MAD (88 atoms): 1,037 s on 16 vCPUs (AMD EPYC).", "anneals by molecular dynamics, and relaxations with a learned potential, and not DFT, 10 runs (65 to 88 atoms): 92 to 157 s each on one shared H100.", "relaxations with a learned potential, and not DFT, 10 runs (65 to 88 atoms): 1 s each on one shared H100.", "rev-vdW-DF2 relaxation of a slab in our DFT code, 41 runs (64 to 88 atoms): 21 to 68 s each on 16 vCPUs (AMD EPYC).", "rev-vdW-DF2 single point on a slab in our DFT code, with a search for lower electronic states, 12 runs (64 to 88 atoms): 12 to 202 s each on 16 vCPUs (AMD EPYC, Intel Xeon).", "r²SCAN+rVV10 single point on a slab in our DFT code, with a search for lower electronic states, 11 runs (64 to 88 atoms): 55 to 144 s each on 16 vCPUs (AMD EPYC).", "optB88-vdW single point on a slab in our DFT code, with a search for lower electronic states, 11 runs (64 to 88 atoms): 19 to 43 s each on 16 vCPUs (AMD EPYC).", "RPBE single point on a slab in our DFT code, with a search for lower electronic states, 11 runs (64 to 88 atoms): 16 to 37 s each on 16 vCPUs (AMD EPYC).", "rev-vdW-DF2 force constants of an adsorbate by finite differences in our DFT code, 10 runs (65 to 88 atoms): 49 to 76 s each on 16 vCPUs (AMD EPYC)."]}